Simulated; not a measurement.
{"formula": "C7H7CaNO6", "space_group": "C2/c", "property": "orbital make-up of the electronic states", "method": {"name": "r²SCAN+rVV10, with Löwdin's projections of the states", "program": "our DFT code", "known_error": "In our tests on 61 crystals, our DFT code and VASP agreed within 0.05 eV on a centre and 1 point on a share nine times in ten, but another choice of orbitals often changes a share by 10 to 60% of itself, and typically moves a centre by 0.1 eV, or by 0.3 for an early metal's d and 0.7 for a metal's p."}, "notes": ["Our DFT code projects the states on free atoms' orbitals, made orthogonal by Löwdin's method, and our own script averages over energy, so counts and shares are approximate.", "A shell's centre is the mean energy of the middle 80% of its filled states, over all its element's atoms, and its marks are the means around their 10% and 90% points. Its count includes its share of the bonds, so a formally empty shell has one too.", "What a shell has below the lowest energy that is counted, as in the 2s bands of N, O and F, is left out, so its count can be short.", "Energies are from the valence-band top, and states are counted down to −12 eV. A shell may have gaps between its marks, so its centre is a mean and needn't be a level. Weight in a distant band can pull a mark far out, and the centre too.", "The shares of the highest filled and the lowest empty state are means over any states that are degenerate with them. Those within 0.3 eV can differ, since a flatter band nearby can outweigh that state.", "The rest of the states lies in shells that aren't named, such as most elements' outer s, or in no orbital, as between the atoms. Most metals' empty p shells aren't projected on, so their neighbours' counts and shares take in part of that weight.", "The empty d shell of Ca is projected on for the shares, and not for the counts.", "The d shell of Ca is wide enough to take in part of the neighbours' states, so its weight in the filled states can be too high.", "The remaining notes are on the crystal's structure and ground state.", "The gap in r²SCAN+rVV10 is typically 20 to 30% too narrow, by our tests."], "structure": {"cell": {"a": 10.224, "b": 12.604, "c": 7.235, "beta": 107.01}, "sites": [["Ca", "4e", 0, 0.1556, 0.25], ["C", "4e", 0, 0.5749, 0.25], ["C", "8f", 0.1075, 0.4084, 0.2322], ["C", "8f", 0.1146, 0.4813, 0.7382], ["C", "8f", 0.2446, 0.4286, 0.7324], ["O", "8f", 0.0657, 0.1745, 0.5824], ["O", "8f", 0.1553, 0.0128, 0.2698], ["O", "8f", 0.248, 0.1713, 0.2683], ["N", "4e", 0, 0.3537, 0.25], ["H", "4e", 0, 0.661, 0.25], ["H", "8f", 0.0951, 0.1115, 0.6629], ["H", "8f", 0.1281, 0.2321, 0.6432], ["H", "8f", 0.1913, 0.3622, 0.2118]], "relaxed_in": "r²SCAN+rVV10", "starting_structure": "a measured one from the Crystallography Open Database"}, "values": {"filled_shells": {"C 2p": {"electrons_per_atom": 2.5, "centre_eV": -4.61, "lower_mark_eV": -9.4, "upper_mark_eV": -0.6}, "O 2p": {"electrons_per_atom": 4.9, "centre_eV": -2.43, "lower_mark_eV": -6.5, "upper_mark_eV": -0.2}, "N 2p": {"electrons_per_atom": 3.7, "centre_eV": -3.35, "lower_mark_eV": -9.3, "upper_mark_eV": -0.3}, "H 1s": {"electrons_per_atom": 0.5, "centre_eV": -5.75, "lower_mark_eV": -8.7, "upper_mark_eV": -2.7}}, "shares_within_0.3_eV_of_the_valence_band_top_percent": {"O 2p": 81, "C 2p": 8, "N 2p": 5, "Ca 3d": 1, "H 1s": 1, "the rest": 3}, "shares_within_0.3_eV_of_the_conduction_band_bottom_percent": {"C 2p": 75, "O 2p": 13, "N 2p": 8, "Ca 3d": 1, "the rest": 4}, "shares_of_the_highest_filled_state_percent": {"O 2p": 75, "N 2p": 12, "C 2p": 9, "H 1s": 1, "the rest": 3}, "shares_of_the_lowest_empty_state_percent": {"C 2p": 74, "O 2p": 13, "N 2p": 6, "Ca 3d": 1, "H 1s": 1, "the rest": 5}}, "ground_state": {"method": "r²SCAN+rVV10", "program": "our DFT code", "energy_above_hull_meV_per_atom": 149, "magnetic_order": "none"}, "notes_on_the_results": {"notes": ["The remaining notes are on the crystal's structure and ground state.", "Its volume ends 5% smaller than in the measured structure from which it began. The calculation leaves out thermal and zero-point expansion.", "The crystal's relaxation began in space group Cc with 44 atoms in the primitive cell, and ended within 0.03 Å of the higher symmetry of space group C2/c."]}, "run_times": {"this_property": ["Our DFT code, r²SCAN+rVV10 single point with density of states, 2 runs (44 atoms, 4×4×4 k-mesh, 392-point k-mesh for the density of states): 1.7 to 2.2 min each on 16 vCPUs (AMD EPYC).", "Of these, the runs added for the analysis of the shells (methods run: r²SCAN+rVV10) used 35 vCPU-minutes.", "Of these, the runs added for the analysis of the band edges (methods run: r²SCAN+rVV10) used 28 vCPU-minutes.", "A calculation may also rest on runs that weren't added for it."]}}